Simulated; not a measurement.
{"formula": "Ni8In2Sb", "space_group": "C2/m", "property": "relaxed structure and formation energy", "method": {"name": "r²SCAN", "program": "dft", "known_error": "On alloys and other crystals with few anions or none in our tests, it missed measured formation enthalpies by 0.05 eV per atom and volumes by 1.5% on average. Its competing phases and elements may have used any of our builds. Put on one zero, their energies agreed within 0.13 meV per atom in nine of ten, but about one magnetic run in fifty ended in another state."}, "notes": ["The values with spin–orbit coupling rest on a further run, with no atom moved. All the others leave it out.", "The hull is built from a list of measured and predicted phases of these elements, in the same method. Most of those were relaxed by a learned potential and then loosely by DFT, which in a few left the potential's cell as it was.", "In our tests the cohesive energies of 22 transition metals missed by 0.4 eV per atom on average, and a compound carries its elements' errors in proportion.", "The states at the Fermi level are averaged over about 0.1 eV.", "A label such as Ni1 counts that element's sites, in the structure's order.", "Our list of phases has no other structure of this formula, so none was compared."], "caution": "Some of these results are doubtful; see the notes after them.", "structure": {"cell": {"a": 13.227, "b": 3.822, "c": 5.852, "beta": 106.71}, "sites": [["Ni", "4i", 0.0841, 0, 0.455], ["Ni", "4i", 0.1747, 0, 0.9084], ["Ni", "4i", 0.3605, 0, 0.8268], ["Ni", "4i", 0.4657, 0, 0.2828], ["In", "4i", 0.2831, 0, 0.3463], ["Sb", "2a", 0, 0, 0]], "relaxed_in": "r²SCAN", "before_relaxation": {"source": "a guess, made by putting other elements into a known structure and scaling its cell", "space_group": "C2/m", "cell": {"a": 13.315, "b": 3.852, "c": 5.84, "beta": 108.37}, "sites": [["Ni", "4i", 0.1002, 0, 0.4696], ["Ni", "4i", 0.1754, 0, 0.9398], ["Ni", "4i", 0.3246, 0, 0.743], ["Ni", "4i", 0.4652, 0, 0.2543], ["In", "4i", 0.298, 0, 0.3277], ["Sb", "2a", 0, 0, 0]]}}, "values": {"formation_energy_eV_per_atom": -0.031, "energy_above_hull_meV_per_atom": 103, "cohesive_energy_eV_per_atom": 4.08, "band_gap_eV": 0.0, "states_at_fermi_level_per_eV_per_atom": 0.82, "unenhanced_sommerfeld_coefficient_mJ_per_K2_per_mol_of_atoms": 1.93, "density_g_per_cm3": 9.62, "volume_Å3_per_atom": 12.88, "magnetic_order": "none", "formation_energy_with_spin_orbit_eV_per_atom": -0.031, "band_gap_with_spin_orbit_eV": 0.0, "states_at_fermi_level_with_spin_orbit_per_eV_per_atom": 0.82, "dimensions_of_bonding": 3, "is_polar": false, "nearest_neighbours_Å": {"Ni–Ni": 2.43, "Ni–Sb": 2.52, "Ni–In": 2.55}, "neighbours": {"Ni1": "8 Ni at 2.43 to 2.76 Å, 1 Sb at 2.57 Å and 3 In (2 at 2.63 and 1 at 2.88 Å) [cuboctahedron]", "Ni2": "1 Sb at 2.52 Å, 3 In (1 at 2.55 and 2 at 2.58 Å) and 8 Ni at 2.58 to 2.75 Å [cuboctahedron]", "Ni3": "7 Ni at 2.56 to 2.76 Å, 2 Sb at 2.65 Å and 3 In (2 at 2.68 and 1 at 2.70 Å) [cuboctahedron]", "Ni4": "9 Ni at 2.44 to 2.68 Å, 1 In at 2.55 Å and 2 Sb at 2.65 Å [cuboctahedron]", "In": "10 Ni at 2.55 to 2.88 Å and 2 In at 2.93 Å [cuboctahedron]", "Sb": "12 Ni (2 at 2.52, 2 at 2.57 and 8 at 2.65 Å) [cuboctahedron]"}, "shortest_distances_of_other_pairs_Å": {"In–Sb": 3.71, "Sb–Sb": 3.82}, "lowest_mixture_of_other_formulas": [{"formula": "Ni", "share_of_atoms": 0.438}, {"formula": "Ni6In5Sb", "space_group": "P-6m2", "share_of_atoms": 0.375, "formation_energy_eV_per_atom": -0.24, "structure_is_from": "our own calculations"}, {"formula": "Ni12In3Sb7", "space_group": "P1", "share_of_atoms": 0.188, "formation_energy_eV_per_atom": -0.235, "structure_is_from": "our own calculations"}], "energy_above_that_mixture_meV_per_atom": 103}, "notes_on_the_results": {"notes": ["DFT reaches this structure both by itself and after a learned potential has taken the relaxation's first steps. No distortion of lower symmetry was looked for, except any that an order of spins or orbitals brings, so the crystal may be unstable against one.", "The crystal's relaxation moved far from the starting structure.", "The formation energy is relative to ferromagnetic fcc Ni, tetragonal In and rhombohedral Sb.", "No lower state came from starting with parallel or opposed spins."]}, "run_times": {"relaxation_and_ground_state": ["The learned potential PET-OMat, first guess at the structure, which DFT may not use (11 atoms): 8 s on 4 vCPUs (AMD EPYC).", "r²SCAN single point, 3 runs (11 atoms): from 17 s (243 k-points, light settings) to 21 s (72 k-points, spin-polarised) on 4 vCPUs, summing to 56 s.", "r²SCAN single point, 18 runs (11 atoms): from 10 s to 19 s (both of those: 243 k-points, spin-polarised, light settings) on 16 vCPUs (AMD EPYC), summing to 4.2 min.", "r²SCAN relaxation, 3 runs (11 atoms): from 9 s (120 k-points, 6 steps) to 37 s (720 k-points, 5 steps) on 16 vCPUs (AMD EPYC), summing to 60 s.", "r²SCAN single point with band energies (11 atoms, 360 k-points, bands at 463 k-points): 19 s on 16 vCPUs (AMD EPYC).", "r²SCAN single point with density of states (11 atoms, 135 k-points, 1,080-point k-mesh for the density of states): 18 s on 16 vCPUs (AMD EPYC).", "r²SCAN+SOC single point with density of states (11 atoms, 135 k-points, 1,080-point k-mesh for the density of states): 51 s on 16 vCPUs (AMD EPYC).", "Together these used 1.9 vCPU-hours."]}}